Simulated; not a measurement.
{"formula": "ScCuAl", "space_group": "Imma", "property": "electric field gradients and quadrupole couplings", "method": {"name": "r²SCAN", "program": "dft", "known_error": "In our tests on 74 crystals, 83 quadrupole couplings of various elements lay typically 10% from the measured ones, and within 25% four times in five, though small ones can be far off."}, "notes": ["The gradients are for atoms at rest. Vzz is the tensor's principal value of largest size. A coupling is the size of eQVzz/h, for the isotope's tabulated quadrupole moment Q (Stone, IAEA, INDC(NDS)-0833, 2021)."], "caution": "Some of these results are doubtful; see the notes after them.", "structure": {"cell": {"a": 5.163, "b": 5.244, "c": 7.171}, "sites": [["Sc", "4e", 0, 0.25, 0.6226], ["Cu", "4c", 0.25, 0.25, 0.25], ["Al", "4a", 0, 0, 0]], "relaxed_in": "r²SCAN", "starting_structure": "a guess, made by putting other elements into another crystal's structure, and relaxing or resizing it with learned potentials"}, "values": {"sites": {"Sc": {"Vzz_1e21_V_per_m2": -0.37, "asymmetry": 0.42, "isotope": "45Sc", "quadrupole_coupling_size_MHz": 1.97, "highest_NQR_line_MHz": 0.414}, "Cu": {"Vzz_1e21_V_per_m2": -1.9, "asymmetry": 0.88, "Vzz_axis": "at 84° to its shortest bond (to Al)", "isotope": "63Cu", "quadrupole_coupling_size_MHz": 10.1, "highest_NQR_line_MHz": 5.66}, "Al": {"Vzz_1e21_V_per_m2": 0.79, "asymmetry": 0.14, "isotope": "27Al", "quadrupole_coupling_size_MHz": 2.79, "highest_NQR_line_MHz": 0.832}}}, "ground_state": {"method": "r²SCAN", "program": "dft", "energy_above_hull_meV_per_atom": 35, "magnetic_order": "none"}, "notes_on_the_results": {"notes": ["By Löwdin's projections, Cu's d orbitals hold 9.69 electrons, and dxy + dx²−y² − (dxz + dyz)/2 − dz² is −0.03, with z along the axis of Vzz. These counts move charge from anions to cations, so they compare only between sites with like neighbours, and to about 0.03 electron. A positive imbalance makes Vzz more positive, but uneven p orbitals, which aren't counted, often outweigh it.", "At Sc and Al, a coarser mesh of k-points may change the gradient by up to a quarter, or by 0.04 × 10²¹ V/m² where it is small.", "Where the asymmetry is near 1, Vzz's sign and axis say little.", "The remaining notes are on the crystal's structure and ground state.", "The crystal lies 35 meV per atom above another structure of this formula, one built by analogy with a form of YCuAl, in space group P-62m."]}, "run_times": {"this_property": ["r²SCAN single point with electric field gradients (6 atoms, 16×16×16 k-mesh): 7 s on 16 vCPUs (AMD EPYC).", "r²SCAN single point with electric field gradients (6 atoms, 2,000 k-points): 38 s on 4 vCPUs (Intel Xeon).", "r²SCAN single point (6 atoms, 10×10×10 k-mesh): 36 s on 4 vCPUs (Intel Xeon).", "Together these used 6.8 vCPU-minutes."]}}